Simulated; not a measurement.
{"formula": "LiRhSnO4", "space_group": "Imma", "property": "band gap", "method": {"name": "HSE06, without phonons or spin–orbit coupling, but for the values that name the coupling", "program": "dft", "known_error": "In our tests on 13 compounds of Ru, Rh or Os without moments, to which it gave under 2.3 eV, HSE06's gap was always wider than the measured one, by 0.35 eV on average."}, "notes": ["If this gap lies between the filled and the empty d levels of Rh, excitations within that shell can absorb light far below it.", "The change that spin–orbit coupling makes to the gap is from HSE06 made self-consistent with it.", "Coordinates of k are in the reciprocal axes of the conventional cell."], "values": {"band_gap_eV": 3.4, "gap_type": "direct", "valence_top_at": "zone-boundary point k = (0, 0, 1)", "conduction_bottom_at": "zone-boundary point k = (0, 0, 1)", "least_direct_gap_eV": 3.4, "band_gap_with_spin_orbit_eV": 3.39, "least_direct_gap_with_spin_orbit_eV": 3.39}, "structure": {"cell": {"a": 6.097, "b": 6.242, "c": 8.603}, "sites": [["Li", "4e", 0, 0.25, 0.6213], ["Rh", "4c", 0.25, 0.25, 0.25], ["Sn", "4a", 0, 0, 0], ["O", "8h", 0, 0.0284, 0.2387], ["O", "8i", 0.2289, 0.25, 0.0099]], "relaxed_in": "r²SCAN", "starting_structure": "a calculated one, made by putting other elements into a structure from the Materials Project or the Crystallography Open Database and relaxing it with the learned potential PET-OMat"}, "ground_state": {"method": "r²SCAN", "program": "dft", "energy_above_hull_meV_per_atom": 0, "band_gap_eV": 1.83, "band_gap_with_spin_orbit_eV": 1.82, "magnetic_order": "none"}, "run_times": {"this_property": ["HSE06 single point with band energies, 2 runs (14 atoms): 8 s (3×3×3 k-mesh, bands at 1 k-point) and 36 s (4×4×4 k-mesh, bands at 2 k-points) on 16 vCPUs (Intel Xeon).", "HSE06+SOC single point with band energies (14 atoms, 3×3×3 k-mesh, bands at 1 k-point): 84 s on 16 vCPUs (Intel Xeon).", "Together these used 34 vCPU-minutes."]}}